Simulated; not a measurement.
{"title": "Co-reactant's ligand exchange, on α-cristobalite SiO₂(101) with 4.9 single silanols per nm²: first Si₂Cl₆ binds at O–H and loses Cl as HCl; and in this step H₂O₂ replaces the grafted group's Cl with OOH, releasing HCl", "sort": "co-reactant's ligand exchange", "process": "Steps of this sort occur in a co-reactant's half-cycle of atomic layer deposition. These molecules and this surface are one of many combinations that were calculated for comparison, and need not be a working process.", "equation": "O–Si(SiCl₃)Cl₂* + H₂O₂ → O–Si(SiCl₃)Cl(OOH)* + HCl", "notation": "A star marks what is bound to the surface. The atoms before a grafted atom count the surface's hydrogens that its ligands have taken, and it may be bonded to more. SiCl₃ is trichlorosilyl.", "surface": "α-cristobalite SiO₂(101) with 4.9 single silanols per nm², carrying the product of O–H* + Si₂Cl₆ → O–Si(SiCl₃)Cl₂* + HCl. Its Si atom is bonded to one O of the face's own", "molecules": ["Si₂Cl₆, hexachlorodisilane (HCDS)", "H₂O₂, hydrogen peroxide", "HCl, hydrogen chloride"], "series": [{"series": "on α-cristobalite SiO₂(101) with 4.9 single silanols per nm²: first a precursor of Si binds at O–H and loses Cl as HCl; and in this step H₂O₂ replaces the grafted group's Cl with OOH, releasing HCl", "what_changes": "the rest of the precursor", "here": "Si₂Cl₆"}, {"series": "on α-cristobalite SiO₂(101) with 4.9 single silanols per nm²: first Si₂Cl₆ binds at O–H and loses Cl as HCl; and in this step HY replaces the grafted group's Cl with Y, releasing HCl", "what_changes": "the molecule HY", "here": "H₂O₂"}], "method": {"slab": "The slab was cut from the bulk crystal, with two sheets of tetrahedra. Its lowest layers are held at the bulk's places, and their cut bonds are capped with H. Its top was annealed with the learned potential PET-MAD-S 1.6, and r²SCAN+rVV10 then chose among several forms. The cell has r²SCAN+rVV10's own lattice constants. For this record DFT relaxed all but the 40 held atoms of the slab's 118 (Si₃₄H₁₅O₆₄Cl₅), in a periodic cell of 12.86 by 12.86 Å at 99° (1.63 nm²) that is 25 Å high. Any DFT that went into making the slab beforehand, as for its lattice constants, was done in our DFT code, another plane-wave PAW code.", "dft": "Plane-wave PAW DFT in VASP 6.6.1, with a cutoff of 500 eV, the Γ point alone, Gaussian smearing of 0.01 eV and a dipole correction. Each gas is one molecule in a box, at the same cutoff. The PAW datasets are VASP's Cl_h, H_GW, O_GW_new and Si, whose projectors are applied in real space on slabs. Structures were converged on r²SCAN+rVV10's own forces, to 0.03 eV/Å unless a doubt says otherwise, by our optimiser, in which a learned potential only chooses the next point. Each energy is then a single point from a fresh start, with its total moment held at a whole number. Where a closed shell on a slab had orbitals that polarise easily, or a narrow gap, a start with opposed moments was tried too, and a triplet if that won, if the gap was narrow or, in r²SCAN+rVV10, if one atom had filled and empty levels close together. A molecule with a small gap was tried at other total moments. Other methods began from r²SCAN+rVV10's moments, and on a slab kept an open shell's total. The lowest state is given, and that search can miss a lower one. The values in HSE06-D3(BJ), rev-vdW-DF2 and RPBE are such single points on r²SCAN+rVV10's structures, and not those methods' own minima or saddles. RPBE has no dispersion term, so can put a state that dispersion binds, as it does a large adsorbed molecule, far too high. Short launches in RPBE start each run, seed its spins, and print the charges of r²SCAN+rVV10's orbitals, which they then hold still. Their energies and forces, of which VASP can warn, aren't used.", "search": "Paths were searched with the potential PET-MAD (PET-MAD-S 1.6, learned from r²SCAN without spin), with D3(BJ) added. From 5 choices of reacting atoms it relaxed 224 poses with the bonds half made, tried to climb from 32 of them to saddles, and drove the bonds from 20 other starts, and found 46 paths, repeats included. The choices were of these sorts: at the grafted Si, with the molecule's hydrogen going straight to the Cl; at the grafted Si, with the molecule's proton passed on by an OH bonded to one Si. A second learned potential made 173 further searches for saddles and relaxed 200 poses of the adsorbed gas. The path that is given began as the second potential's proposal. 9 of the lowest paths were then tried in DFT. The record gives one that runs downhill from the gas if there is one, and otherwise the lowest, preferring those without side reactions. Each saddle has a negative curvature in DFT, and was followed down on both sides. A lower path, or another reaction altogether, may exist. Any barrier between the gas and the path's start wasn't searched for in DFT.", "clusters": "A value “on a cluster” is the slab's in HSE06-D3(BJ), plus the named method's less HSE06-D3(BJ)'s on H6Cl2O3Si2, which is cut from each structure around the reacting atoms, with H on its 4 cut bonds. A gas is its own cluster. Those runs are PySCF's, all-electron and scalar-relativistic (X2C), with density fitting and no counterpoise correction. The functionals are in x2c-TZVPPall with added diffuse functions, and the VV10 and rVV10 terms are evaluated on densities that were converged without them. CCSD(T) is on restricted Hartree–Fock orbitals in x2c-TZVPPall, with a frozen core, and without the empty natural orbitals that MP2 and HSE06 hardly fill. MP2 adds those orbitals and the step to x2c-QZVPPall with diffuse functions, without extrapolating. Whatever the cluster leaves out, such as most of a molecule's binding by dispersion, stays the hybrid's. As a test of the cut, the change from r²SCAN+rVV10 to HSE06-D3(BJ) in the barrier differs by 0.06 eV between cluster and slab, or 8% of that value. In six other cases, ωB97M-V's values on a cluster lay a mean 0.07 eV (6%) from its values on the whole slab in our DFT code, mostly binding more, and 0.19 eV (25%) for one adsorption.", "zero_point_terms": "They are harmonic, from the vibrations of 9 atoms at and around the reacting bonds, with all the others held. Each is for r²SCAN+rVV10's own states, and needn't suit a method whose value is between others. DFT's are from central differences of 0.03 Å, which soften the turning of an X–H, so that a free H₂'s or HF's reads up to about 200i cm⁻¹. "}, "known_errors": ["This sort of step missed our check against measurements. Against 4 measured apparent activation energies, of silanes with silica's OH and of water with Al–CH₃, with zero-point terms added, r²SCAN+rVV10 was off by 0.27 eV on average (31% of their mean size), and too low in 2. On the same structures the error was 0.26 eV (30%) in HSE06-D3(BJ), 0.28 eV (33%) in rev-vdW-DF2, 0.48 eV (56%) in RPBE. Of 5 differences over 0.3 eV between those cases, r²SCAN+rVV10 had the right sign in 3, and was off by 0.45 eV (55%) on average. One reference was measured in supercritical CO₂, and one is our slope through two measured rates. No barrier of a metal precursor, or on a nitride, was checked. As a rough test of energies, one molecule's ligand exchanges in r²SCAN+rVV10 released this share of a whole cycle's measured heat, which includes the film's condensation: 72% for Al₂O₃. These checks, and any counts of repeated searches, are from calculations in our DFT code, another code. On our DFT code's structures for 81 cases, VASP's barriers and energies differed from that code's by a mean 0.016 eV in r²SCAN+rVV10 (1.4% of their mean size), by 0.009 eV or less in HSE06-D3(BJ) and RPBE (under 1%), and by 0.031 eV in rev-vdW-DF2 (3%). In the 38 quickest of 64 cases that were repeated whole, r²SCAN+rVV10's values differed by a median 0.013 eV (1%). But three of those searches ended with another path or site, and had values up to fourfold, or 1.5 eV, apart.", "In 97 random steps of this kind, searched with one potential, a second search with twice the tries found a path more than 0.1 eV lower, or one with no barrier, in 16, where barriers averaged 0.9 eV. Three slower ones hadn't ended, and neither search can find a mechanism that wasn't among its routes.", "In our DFT code, a finer k-mesh moved barriers and reaction energies by under 0.01 eV on average (under 1%), and by 0.17 eV at most.", "Energies are electronic ones, extrapolated to no smearing, with no zero-point, thermal or entropy terms and no spin–orbit coupling. They hold for this slab and coverage, and the slab's size wasn't varied for this case."], "reacting_bonds": {"site_and_mechanism": "at the grafted Si, with the molecule's hydrogen going straight to the Cl", "bonds_to_form": ["H121–Cl118", "Si112–O119"], "bonds_to_break": ["O119–H121", "Si112–Cl118"]}, "outcome": "Two saddles were found on the path.", "values": [{"quantity": "barrier", "definition": "The energy of saddle 2 less that of the adsorbed complex. It's the path's largest rise from a minimum to a later saddle. The path itself starts 0.27 eV above the latter, and no barrier between those two was calculated.", "eV": {"r²SCAN+rVV10": 0.83, "CCSD(T) on a cluster": 1.02, "HSE06-D3(BJ)": 0.91, "rev-vdW-DF2": 0.8, "RPBE": 0.83, "ωB97M-V on a cluster": 0.91}, "agreement": "The slab's 3 methods with dispersion span 0.11 eV, or 13% of r²SCAN+rVV10's value.", "zero_point_term_to_add_eV": {"r²SCAN+rVV10": -0.04}}, {"quantity": "saddle's energy from the gas", "definition": "The energy of saddle 2 less that of the reactants apart. It's negative where the saddle lies below the gas's level.", "eV": {"r²SCAN+rVV10": 0.11, "CCSD(T) on a cluster": 0.42, "HSE06-D3(BJ)": 0.31, "rev-vdW-DF2": 0.17, "RPBE": 0.86, "ωB97M-V on a cluster": 0.3}, "agreement": "The slab's 3 methods with dispersion agree on the sign, and span 0.20 eV, or 182% of r²SCAN+rVV10's value. RPBE, without dispersion, has the same sign as r²SCAN+rVV10.", "zero_point_term_to_add_eV": {"r²SCAN+rVV10": 0.03}}, {"quantity": "reverse barrier", "definition": "The energy of saddle 2 less that of the path's end. It's the largest such rise on the way back from the path's end.", "eV": {"r²SCAN+rVV10": 0.62, "CCSD(T) on a cluster": 0.84, "HSE06-D3(BJ)": 0.67, "rev-vdW-DF2": 0.61, "RPBE": 0.85, "ωB97M-V on a cluster": 0.68}, "agreement": "The slab's 3 methods with dispersion span 0.06 eV, or 10% of r²SCAN+rVV10's value.", "zero_point_term_to_add_eV": {"r²SCAN+rVV10": 0.06}}, {"quantity": "largest rise", "definition": "Each method's own largest rise from one state to a later one, between the reactants and the products, among the states that it calculated. In r²SCAN+rVV10 it's from the adsorbed complex to saddle 2.", "eV": {"r²SCAN+rVV10": 0.83, "CCSD(T) on a cluster": 1.02, "HSE06-D3(BJ)": 0.91, "rev-vdW-DF2": 0.8, "RPBE": 0.86, "ωB97M-V on a cluster": 0.91}, "agreement": "The slab's 3 methods with dispersion span 0.11 eV, or 13% of r²SCAN+rVV10's value.", "zero_point_term_to_add_eV": {"r²SCAN+rVV10": -0.04}}, {"quantity": "adsorption energy", "definition": "The energy of the adsorbed complex less that of the reactants apart. It's negative where the gas binds, before it reacts. Only places near the reacting sites were searched.", "eV": {"r²SCAN+rVV10": -0.72, "CCSD(T) on a cluster": -0.61, "HSE06-D3(BJ)": -0.6, "rev-vdW-DF2": -0.63, "RPBE": 0.03, "ωB97M-V on a cluster": -0.61}, "agreement": "The slab's 3 methods with dispersion agree on the sign, and span 0.12 eV, or 17% of r²SCAN+rVV10's value.", "zero_point_term_to_add_eV": {"r²SCAN+rVV10": 0.08}}, {"quantity": "reaction energy", "definition": "The energy of the products apart less that of the reactants apart. It's negative where the step releases energy. The surface after was relaxed from this path's end, and may not be in its lowest form.", "eV": {"r²SCAN+rVV10": -0.09, "CCSD(T) on a cluster": -0.1, "HSE06-D3(BJ)": 0.03, "rev-vdW-DF2": -0.05, "RPBE": 0.03, "ωB97M-V on a cluster": -0.05}, "agreement": "The slab's 3 methods with dispersion lie on both sides of zero, and span 0.12 eV.", "zero_point_term_to_add_eV": {"r²SCAN+rVV10": -0.08}}, {"quantity": "reaction energy to the lowest product found", "definition": "The same equation's energy, to the lowest product of a separate search over sites and conformers, which a learned potential proposed and DFT relaxed. No path to that product was calculated. This case's series take this value. Its route or site, before it relaxed: at the grafted Si, with the molecule's proton passed on by an OH bonded to one Si. In it O97 is bonded to H121 and Si73; Si112 is bonded to O105, O119, Cl118 and Si114; O119 is bonded to O120 and Si112; H121 is bonded to O97.", "eV": {"r²SCAN+rVV10": -0.28, "HSE06-D3(BJ)": -0.14, "rev-vdW-DF2": -0.25, "RPBE": -0.16}, "agreement": "The slab's 3 methods with dispersion agree on the sign, and span 0.14 eV, or 50% of r²SCAN+rVV10's value. RPBE, without dispersion, has the same sign as r²SCAN+rVV10."}, {"quantity": "reaction energy before anything leaves", "definition": "The energy of the path's end less that of the reactants apart.", "eV": {"r²SCAN+rVV10": -0.51, "CCSD(T) on a cluster": -0.43, "HSE06-D3(BJ)": -0.36, "rev-vdW-DF2": -0.44, "RPBE": 0.01, "ωB97M-V on a cluster": -0.39}, "agreement": "The slab's 3 methods with dispersion agree on the sign, and span 0.15 eV, or 29% of r²SCAN+rVV10's value.", "zero_point_term_to_add_eV": {"r²SCAN+rVV10": -0.02}}, {"quantity": "desorption energy of what leaves", "definition": "The energy of the products apart less that of the path's end. It includes the surface's relaxation afterwards, and no barrier to it was searched for.", "eV": {"r²SCAN+rVV10": 0.42, "CCSD(T) on a cluster": 0.32, "HSE06-D3(BJ)": 0.4, "rev-vdW-DF2": 0.39, "RPBE": 0.02, "ωB97M-V on a cluster": 0.34}, "agreement": "The slab's 3 methods with dispersion agree on the sign, and span 0.03 eV, or 7% of r²SCAN+rVV10's value.", "zero_point_term_to_add_eV": {"r²SCAN+rVV10": -0.06}}], "rate_constants": {"about": "log₁₀ of rates in s⁻¹ over one saddle at one site, by harmonic transition-state theory. Each takes its method's energies, and r²SCAN+rVV10's quantum vibrations of the atoms that the zero-point terms cover, with those under 50 cm⁻¹ raised to that. The spread is that of the methods with dispersion. It isn't the whole error, since tunnelling, other paths, anharmonic motion and the other atoms' entropy are left out. None is given where a barrier is too low for the theory, or from a molecule that the method binds by under 3kT. They haven't been checked against measurements, and aren't rates of growth or etching.", "tables": [{"of": "From the gas over saddle 2. It's for a free site and an ideal gas at 1 Torr, and holds while adsorbed molecules mostly desorb again. None is given where they would mostly fill the site.", "rates": [{"celsius": 100, "log10_per_second": {"r²SCAN+rVV10": -1.4, "CCSD(T) on a cluster": -5.5, "HSE06-D3(BJ)": -4.1, "rev-vdW-DF2": -2.1, "RPBE": -11.5, "ωB97M-V on a cluster": -3.9}, "spread_in_decades": 4.1}, {"celsius": 200, "log10_per_second": {"r²SCAN+rVV10": -1.0, "CCSD(T) on a cluster": -4.2, "HSE06-D3(BJ)": -3.1, "rev-vdW-DF2": -1.6, "RPBE": -8.9, "ωB97M-V on a cluster": -3.0}, "spread_in_decades": 3.2}, {"celsius": 300, "log10_per_second": {"r²SCAN+rVV10": -0.7, "CCSD(T) on a cluster": -3.4, "HSE06-D3(BJ)": -2.5, "rev-vdW-DF2": -1.2, "RPBE": -7.3, "ωB97M-V on a cluster": -2.4}, "spread_in_decades": 2.7}, {"celsius": 400, "log10_per_second": {"r²SCAN+rVV10": -0.5, "CCSD(T) on a cluster": -2.8, "HSE06-D3(BJ)": -2.0, "rev-vdW-DF2": -0.9, "RPBE": -6.1, "ωB97M-V on a cluster": -1.9}, "spread_in_decades": 2.3}]}, {"of": "From the adsorbed complex over saddle 2. The molecule can desorb instead, so this doesn't rank gases by how readily they react.", "rates": [{"celsius": 100, "log10_per_second": {"r²SCAN+rVV10": 1.2, "CCSD(T) on a cluster": -1.4, "HSE06-D3(BJ)": 0.2, "rev-vdW-DF2": 1.7, "RPBE": null, "ωB97M-V on a cluster": 0.1}, "spread_in_decades": 3.1}, {"celsius": 200, "log10_per_second": {"r²SCAN+rVV10": 3.4, "CCSD(T) on a cluster": 1.4, "HSE06-D3(BJ)": 2.6, "rev-vdW-DF2": 3.8, "RPBE": null, "ωB97M-V on a cluster": 2.6}, "spread_in_decades": 2.4}, {"celsius": 300, "log10_per_second": {"r²SCAN+rVV10": 4.9, "CCSD(T) on a cluster": 3.2, "HSE06-D3(BJ)": 4.2, "rev-vdW-DF2": 5.2, "RPBE": null, "ωB97M-V on a cluster": 4.2}, "spread_in_decades": 2.0}, {"celsius": 400, "log10_per_second": {"r²SCAN+rVV10": 5.9, "CCSD(T) on a cluster": 4.5, "HSE06-D3(BJ)": 5.3, "rev-vdW-DF2": 6.2, "RPBE": null, "ωB97M-V on a cluster": 5.3}, "spread_in_decades": 1.7}]}, {"of": "Backwards from the path's end over saddle 2. The molecule can desorb instead, so this doesn't rank gases by how readily they react.", "rates": [{"celsius": 100, "log10_per_second": {"r²SCAN+rVV10": 2.6, "CCSD(T) on a cluster": -0.4, "HSE06-D3(BJ)": 2.0, "rev-vdW-DF2": 2.8, "RPBE": null, "ωB97M-V on a cluster": 1.8}, "spread_in_decades": 3.2}, {"celsius": 200, "log10_per_second": {"r²SCAN+rVV10": 4.5, "CCSD(T) on a cluster": 2.2, "HSE06-D3(BJ)": 4.0, "rev-vdW-DF2": 4.7, "RPBE": null, "ωB97M-V on a cluster": 3.9}, "spread_in_decades": 2.5}, {"celsius": 300, "log10_per_second": {"r²SCAN+rVV10": 5.8, "CCSD(T) on a cluster": 3.9, "HSE06-D3(BJ)": 5.4, "rev-vdW-DF2": 5.9, "RPBE": null, "ωB97M-V on a cluster": 5.2}, "spread_in_decades": 2.0}, {"celsius": 400, "log10_per_second": {"r²SCAN+rVV10": 6.7, "CCSD(T) on a cluster": 5.0, "HSE06-D3(BJ)": 6.3, "rev-vdW-DF2": 6.8, "RPBE": null, "ωB97M-V on a cluster": 6.2}, "spread_in_decades": 1.8}]}]}, "notes": ["HSE06-D3(BJ)'s exact exchange is on VASP's coarser grid (PRECFOCK = Fast). "], "states": {"about": "All of these are r²SCAN+rVV10's, unless a key names another method. An atom's number is its place in the cell, and a bonded neighbour is any atom within about 1.3 times the sum of the covalent radii, which at a saddle can be a mere contact. Energies count from the surface before the step, with any arriving gas far away. An imaginary wavenumber is from DFT's curvature along a direction that the optimiser's model gave, so its size is roughly a lower limit. Stiff vibrations are the harmonic ones above 1300 cm⁻¹, of the atoms around the reacting bonds alone. A slab's gap and edges are those of the whole thin slab at its k-points, surface states and underside included, so they aren't the material's own. Where a molecule has no bound empty level, its LUMO is a state of its box. The dipole is the whole cell's, and is positive where its positive end is on top. Bader's charges are from VASP's smooth valence density, in basins that critic2 found, and in tests lay up to 0.23 e from those of our DFT code (about 6% of Si's, and 10% of H's). Bader's charges are left out where their basins were doubtful, and on a slab with covalent bonds between like atoms, where their signs can mislead. Hirshfeld's are on another scale, and are usually several times smaller. ", "in_order": [{"state": "the surface before the step", "is": "a minimum", "lengths_Å": {"Si112–Cl118": 2.05}, "bonded_neighbours_Å": {"Si112": "O105 1.61, Cl117 2.03, Cl118 2.05, Si114 2.34", "Cl118": "Si112 2.05"}, "hirshfeld_charges_e": {"Si112": 0.33, "Cl118": -0.08}, "gap_eV": {"r²SCAN+rVV10": 6.02, "HSE06-D3(BJ)": 6.8}, "band_edges_from_the_vacuum_eV": {"r²SCAN+rVV10": {"highest_filled": -7.78, "lowest_empty": -1.76}, "HSE06-D3(BJ)": {"highest_filled": -8.32, "lowest_empty": -1.52}}, "dipole_e_Å": -0.11}, {"state": "the arriving gas", "is": "a molecule of H₂O₂", "lengths_Å": {"O119–H121": 0.97}, "stiff_vibrations_per_cm": [1327, 1430, 3727, 3729], "bonded_neighbours_Å": {"O119": "H121 0.97, O120 1.45", "H121": "O119 0.97"}, "bader_charges_e": {"O119": -0.61, "H121": 0.61}, "hirshfeld_charges_e": {"O119": -0.16, "H121": 0.16}, "homo_lumo_gap_eV": {"r²SCAN+rVV10": 5.93, "HSE06-D3(BJ)": 7.35}}, {"state": "the adsorbed complex", "is": "a minimum off the path, the lowest that was found with the gas whole, which may lie at another site", "energy_eV": -0.72, "lengths_Å": {"O119–H121": 0.99, "O119–H109": 1.74, "H121–O98": 1.78}, "stiff_vibrations_per_cm": [1385, 1478, 3402, 3632], "bonded_neighbours_Å": {"O98": "H102 0.96, Si74 1.64", "H109": "O106 0.98", "O119": "H121 0.99, O120 1.45", "H121": "O119 0.99"}, "bader_charges_e": {"O98": -1.48, "H109": 0.68, "O119": -0.69, "H121": 0.68, "sum over the atoms from the gas": -0.01}, "hirshfeld_charges_e": {"O98": -0.25, "H109": 0.11, "O119": -0.1, "H121": 0.11}, "gap_eV": {"r²SCAN+rVV10": 5.87, "HSE06-D3(BJ)": 6.79}, "dipole_e_Å": -0.09}, {"state": "the path's start", "is": "a minimum", "energy_eV": -0.46, "lengths_Å": {"H121–Cl118": 2.86, "Si112–O119": 3.36, "O119–H121": 0.97, "Si112–Cl118": 2.05}}, {"state": "saddle 1", "is": "a saddle", "energy_eV": -0.33, "lengths_Å": {"H121–Cl118": 2.7, "Si112–O119": 2.36, "O119–H121": 0.98, "Si112–Cl118": 2.1}, "angles_deg": {"O119–H121–Cl118": 77, "Si112–Cl118–H121": 71, "H121–O119–Si112": 108, "Cl118–Si112–O119": 73}, "stiff_vibrations_per_cm": [1420, 1469, 3411, 3515], "bonded_neighbours_Å": {"Si112": "O105 1.63, Cl117 2.04, Cl118 2.10, Si114 2.34", "Cl118": "Si112 2.10", "O119": "H121 0.98, O120 1.45", "H121": "O119 0.98"}, "bader_charges_e": {"Si112": 2.52, "Cl118": -0.73, "O119": -0.7, "H121": 0.66}, "hirshfeld_charges_e": {"Si112": 0.33, "Cl118": -0.07, "O119": -0.12, "H121": 0.1}, "gap_eV": {"r²SCAN+rVV10": 5.18, "HSE06-D3(BJ)": 6.06}, "dipole_e_Å": -0.56}, {"state": "intermediate 1", "is": "a minimum", "energy_eV": -0.36, "lengths_Å": {"H121–Cl118": 2.62, "Si112–O119": 2.03, "O119–H121": 1.0, "Si112–Cl118": 2.14}}, {"state": "saddle 2", "is": "a saddle", "energy_eV": 0.11, "lengths_Å": {"H121–Cl118": 2.01, "Si112–O119": 1.8, "O119–H121": 1.01, "Si112–Cl118": 2.87}, "angles_deg": {"O119–H121–Cl118": 120, "Si112–Cl118–H121": 54, "H121–O119–Si112": 111, "Cl118–Si112–O119": 65}, "stiff_vibrations_per_cm": [1457, 3056, 3301], "bonded_neighbours_Å": {"Si112": "O105 1.60, O119 1.80, Cl117 2.04, Si114 2.34", "Cl118": "none", "O119": "H121 1.01, O120 1.46, Si112 1.80", "H121": "O119 1.01"}, "bader_charges_e": {"Si112": 2.15, "Cl118": -0.68, "O119": -0.9, "H121": 0.7}, "hirshfeld_charges_e": {"Si112": 0.38, "Cl118": -0.22, "O119": -0.03, "H121": 0.14}, "gap_eV": {"r²SCAN+rVV10": 4.1, "HSE06-D3(BJ)": 5.22}, "dipole_e_Å": -0.29}, {"state": "the path's end", "is": "a minimum", "energy_eV": -0.51, "lengths_Å": {"H121–Cl118": 1.33, "Si112–O119": 1.67, "O119–H121": 1.64, "Si112–Cl118": 4.28}, "stiff_vibrations_per_cm": [1483, 2310, 3398], "bonded_neighbours_Å": {"Si112": "O105 1.61, O119 1.67, Cl117 2.02, Si114 2.34", "Cl118": "H121 1.33", "O119": "O120 1.47, Si112 1.67", "H121": "Cl118 1.33"}, "bader_charges_e": {"Si112": 2.52, "Cl118": -0.44, "O119": -0.87, "H121": 0.42}, "hirshfeld_charges_e": {"Si112": 0.38, "Cl118": -0.09, "O119": -0.13, "H121": 0.07}, "gap_eV": {"r²SCAN+rVV10": 4.93, "HSE06-D3(BJ)": 6.23}, "dipole_e_Å": -0.29}, {"state": "the surface after the step", "is": "a minimum", "lengths_Å": {"Si112–O119": 1.65}, "stiff_vibrations_per_cm": [1463, 3459], "bonded_neighbours_Å": {"Si112": "O105 1.61, O119 1.65, Cl117 2.03, Si114 2.34", "O119": "O120 1.48, Si112 1.65"}, "bader_charges_e": {"Si112": 2.63, "O119": -0.86}, "hirshfeld_charges_e": {"Si112": 0.37, "O119": -0.18}, "gap_eV": {"r²SCAN+rVV10": 4.83, "HSE06-D3(BJ)": 6.25}, "band_edges_from_the_vacuum_eV": {"r²SCAN+rVV10": {"highest_filled": -7.3, "lowest_empty": -2.47}, "HSE06-D3(BJ)": {"highest_filled": -8.23, "lowest_empty": -1.98}}, "dipole_e_Å": -0.37}, {"state": "the leaving gas", "is": "a molecule of HCl", "lengths_Å": {"H121–Cl118": 1.28}, "stiff_vibrations_per_cm": [2974], "bonded_neighbours_Å": {"Cl118": "H121 1.28", "H121": "Cl118 1.28"}, "bader_charges_e": {"Cl118": -0.3, "H121": 0.3}, "hirshfeld_charges_e": {"Cl118": -0.11, "H121": 0.11}, "homo_lumo_gap_eV": {"r²SCAN+rVV10": 7.8, "HSE06-D3(BJ)": 8.31}}]}, "structures": {"about": "Positions in Å of the reacting groups and the atoms that hold them, with the vacuum along +z. The slab is periodic in its plane, so two bonded atoms may be printed a cell apart. The minima and saddles are r²SCAN+rVV10's.", "the path's start": "O105 4.91 11.68 14.25; Si112 4.90 12.06 15.82; Si114 5.90 14.12 16.25; Cl117 5.78 10.59 16.88; Cl118 2.98 12.40 16.47; O119 2.74 9.49 15.78; O120 2.69 8.16 15.20; H121 2.18 9.99 15.15; H122 3.61 8.09 14.88", "saddle 1": "O105 4.83 11.60 14.24; Si112 4.67 11.90 15.83; Si114 5.98 13.78 16.29; Cl117 5.53 10.49 17.02; Cl118 2.87 12.82 16.40; O119 2.99 10.24 15.74; O120 3.16 8.84 15.41; H121 2.32 10.53 15.07; H122 3.99 8.83 14.89", "saddle 2": "O105 4.91 11.57 14.12; Si112 5.02 11.56 15.71; Si114 5.59 13.63 16.67; Cl117 6.47 10.24 16.27; Cl118 2.51 12.95 15.96; O119 3.61 10.53 16.17; O120 3.62 9.10 15.93; H121 2.75 10.96 15.88; H122 4.08 8.99 15.06", "the path's end": "O105 4.94 11.57 14.14; Si112 5.09 11.65 15.74; Si114 5.61 13.83 16.40; Cl117 6.46 10.31 16.37; Cl118 1.09 12.91 16.63; O119 3.60 11.35 16.44; O120 3.18 10.04 15.94; H121 2.24 12.24 16.65; H122 2.60 10.31 15.19"}, "run_times": ["search for the lowest product with the learned potential PET-MAD and D3(BJ), 2 runs (120 to 122 atoms): 419 to 562 s each on 16 vCPUs (AMD EPYC).", "first guesses at the step's saddles with the learned potential PET-MAD and D3(BJ), 2 runs (120 to 122 atoms): 309 to 429 s each on 16 vCPUs (AMD EPYC).", "relaxations with a learned potential, and not DFT, 3 runs (118 to 122 atoms): 25 to 37 s each on one shared H100.", "checks of the proposed structures with the learned potential PET-MAD and D3(BJ), 3 runs (120 to 122 atoms): 36 to 336 s each on 8 vCPUs (Intel Xeon).", "search for the step's paths with the learned potential PET-MAD and D3(BJ) (122 atoms): 5,031 s on 16 vCPUs (AMD EPYC).", "searches for saddles and their ends with a learned potential, and not DFT, 3 runs (122 atoms): 40 to 167 s each on one shared H100.", "single points of a molecule or a capped cluster in HSE06-D3(BJ), ωB97M-V, r²SCAN+rVV10, in a triple-zeta basis, in PySCF, 8 runs (2 to 13 atoms): 6 to 73 s each on 8 vCPUs (AMD EPYC).", "CCSD(T) of a molecule or a capped cluster in a triple-zeta basis, with MP2 in a quadruple-zeta one, in PySCF, 4 runs (2 to 11 atoms): 6 to 95 s each on 8 vCPUs (AMD EPYC).", "CCSD(T) of a molecule or a capped cluster in a triple-zeta basis, with MP2 in a quadruple-zeta one, in PySCF, 4 runs (13 atoms): 143 to 217 s each on 16 vCPUs (AMD EPYC, Intel Xeon)."]}